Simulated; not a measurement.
{"formula": "Au2SeS", "space_group": "Cm", "property": "Mössbauer parameters", "of": {"nucleus": "197Au"}, "method": {"name": "r²SCAN+rVV10", "program": "dft", "known_error": "Those of linear gold(I) were 11 to 38% too small, and those of square-planar gold(III) up to 1.9 mm/s off, most of all where the measured one is near zero."}, "notes": ["Spin–orbit coupling is left out, which can move the gradients at and beside Au. In our tests it moved some heavy elements' by next to nothing, and Bi's in Bi₂Se₃ by over half."], "caution": "The crystal's structure or ground state is in some doubt; see the notes after the results.", "values": {"sites": {"Au1": {"isomer_shift_mm_per_s": null, "quadrupole_splitting_mm_per_s": -5.14, "Vzz_1e21_V_per_m2": -48.4, "asymmetry": 0.01, "Vzz_axis": "along its bonds to S and Se"}, "Au2": {"isomer_shift_mm_per_s": null, "quadrupole_splitting_mm_per_s": 2.48, "Vzz_1e21_V_per_m2": 22.8, "asymmetry": 0.38, "Vzz_axis": "at 88° to its shortest bond (to S)"}}}, "structure": {"cell": {"a": 8.284, "b": 3.59, "c": 6.262, "beta": 104.91}, "sites": [["Au", "2a", 0, 0, 0], ["Au", "2a", 0.4996, 0, 0.4857], ["Se", "2a", 0.1581, 0, 0.7236], ["S", "2a", 0.8529, 0, 0.2667]], "relaxed_in": "r²SCAN+rVV10", "starting_structure": "a calculated one from the Open Quantum Materials Database"}, "ground_state": {"method": "r²SCAN+rVV10", "program": "dft", "energy_above_hull_meV_per_atom": 4, "magnetic_order": "none"}, "notes_on_the_results": {"notes": ["The parameters are for atoms at rest. Velocities are for the γ ray of 77.3 keV. The splitting has the sign of eQVzz, for the ground level's tabulated quadrupole moment Q of +547 mb (Stone, IAEA, INDC(NDS)-0833, 2021). A site's number counts its element's sites in the structure's order.", "At Au1 the isomer shift comes out as +2.39 mm/s.", "At Au2 the isomer shift comes out as +2.09 mm/s.", "By Löwdin's projections in the DFT code, Au1's d orbitals hold 9.67 electrons, and dxy + dx²−y² − (dxz + dyz)/2 − dz² is +0.24, with z along the axis of Vzz; Au2's d orbitals hold 9.43 electrons, and dxy + dx²−y² − (dxz + dyz)/2 − dz² is −0.41, with z along the axis of Vzz. These counts move charge from anions to cations, so they compare only between sites with like neighbours, and to about 0.03 electron. A positive imbalance makes Vzz more positive, but uneven p orbitals, which aren't counted, often outweigh it.", "The isomer shift is against a source in Pt, from the density at the nucleus by a straight line that is fitted to the measured shifts of 12 sites. It misses those by nearly a fifth of their range, so the shift isn't given as a value.", "The remaining notes are on the crystal's structure and ground state.", "In r²SCAN+rVV10, a gap as narrow as this crystal's is often half the real one, or less."]}, "run_times": {"this_property": ["r²SCAN+rVV10 single point with electric field gradients (4 atoms, 450 k-points): 22 s on 4 vCPUs (Intel Xeon).", "r²SCAN+rVV10 single point (4 atoms, 450 k-points): 25 s on 4 vCPUs (AMD EPYC).", "Together these used 3.1 vCPU-minutes."]}}